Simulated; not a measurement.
{"formula": "RbAlSi", "space_group": "P4/nmm", "property": "relaxed structure and formation energy", "method": {"name": "r²SCAN", "program": "dft", "known_error": "On alloys and other crystals with few anions or none in our tests, it missed measured formation enthalpies by 0.05 eV per atom and volumes by 1.5% on average. Its competing phases and elements may have used any of our builds. Put on one zero, their energies agreed within 0.13 meV per atom in nine of ten, but about one magnetic run in fifty ended in another state."}, "notes": ["A learned potential took the relaxation's first steps, and DFT finished it. No distortion of lower symmetry was looked for, except any that an order of spins or orbitals brings, so the crystal may be unstable against one.", "The hull is built from a list of measured and predicted phases of these elements, in the same method. Most of those were relaxed by a learned potential and then loosely by DFT, which in a few left the potential's cell as it was.", "The states at the Fermi level are averaged over about 0.1 eV.", "The formation energy is relative to bcc Rb, fcc Al and diamond Si.", "Our list of phases has no other structure of this formula, so none was compared."], "structure": {"origin_choice": 2, "cell": {"a": 4.296, "c": 8.813}, "sites": [["Rb", "2c", 0.25, 0.25, 0.3446], ["Al", "2a", 0.75, 0.25, 0], ["Si", "2c", 0.25, 0.25, 0.8354]], "relaxed_in": "r²SCAN", "before_relaxation": {"source": "a guess, made by putting other elements into another crystal's structure, and relaxing or resizing it with learned potentials", "space_group": "P4/nmm", "origin_choice": 2, "cell": {"a": 4.296, "c": 8.707}, "sites": [["Rb", "2c", 0.25, 0.25, 0.348], ["Al", "2a", 0.75, 0.25, 0], ["Si", "2c", 0.25, 0.25, 0.8335]]}}, "values": {"formation_energy_eV_per_atom": -0.115, "energy_above_hull_meV_per_atom": 0, "cohesive_energy_eV_per_atom": 3.12, "band_gap_eV": 0.0, "states_at_fermi_level_per_eV_per_atom": 0.16, "unenhanced_sommerfeld_coefficient_mJ_per_K2_per_mol_of_atoms": 0.37, "density_g_per_cm3": 2.87, "volume_Å3_per_atom": 27.11, "magnetic_order": "none", "dimensions_of_bonding": 3, "is_polar": false, "nearest_neighbours_Å": {"Al–Si": 2.59, "Rb–Si": 3.43}, "neighbours": {"Rb": "4 Si at 3.43 Å, 4 Al at 3.72 Å and 8 Rb (4 at 4.09 and 4 at 4.30 Å)", "Al": "4 Si at 2.59 Å, 4 Al at 3.04 Å and 4 Rb at 3.72 Å", "Si": "4 Al at 2.59 Å and 4 Rb at 3.43 Å"}, "lowest_mixture_of_other_formulas": [{"formula": "RbSi", "space_group": "P-43n", "share_of_atoms": 0.667, "formation_energy_eV_per_atom": -0.127, "structure_is_from": "the Materials Project"}, {"formula": "Al", "share_of_atoms": 0.333}], "energy_above_that_mixture_meV_per_atom": -30}, "notes_on_the_results": {"notes": ["The relaxed crystal is itself among the listed phases, one built by analogy with a form of NaAlSi.", "No moments survive from a start with parallel spins.", "It has no gap, as the valence and conduction bands overlap, by at least 0.38 eV."]}, "run_times": {"relaxation_and_ground_state": ["The learned potential PET-MAD, first guess at the structure, which DFT may not use (6 atoms): 6 s on 4 vCPUs (Intel Xeon).", "r²SCAN single point, 4 runs (6 atoms): from 5 s (192 k-points, light settings) to 9 s (512 k-points) on 4 vCPUs (Intel Xeon), summing to 28 s.", "r²SCAN relaxation (6 atoms, 216 k-points, 6 steps): 15 s on 4 vCPUs (Intel Xeon).", "r²SCAN single point with band energies, 3 runs (6 atoms, 294 k-points): from 7 s (bands at 10 k-points) to 9 s (bands at 144 k-points) on 4 vCPUs (Intel Xeon), summing to 23 s.", "r²SCAN single point with band energies (6 atoms, 294 k-points, bands at 424 k-points): 6 s on 16 vCPUs (Intel Xeon).", "Together these used 6.4 vCPU-minutes."]}}